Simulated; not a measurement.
{"formula": "Ba2AgGa4Si3", "space_group": "P-4m2", "property": "orbital make-up of the electronic states", "method": {"name": "r²SCAN, with Löwdin's projections of the states", "program": "our DFT code", "known_error": "In our tests on 61 crystals, our DFT code and VASP agreed within 0.05 eV on a centre and 1 point on a share nine times in ten, but another choice of orbitals often changes a share by 10 to 60% of itself, and typically moves a centre by 0.1 eV, or by 0.3 for an early metal's d and 0.7 for a metal's p."}, "notes": ["Our DFT code projects the states on free atoms' orbitals, made orthogonal by Löwdin's method, and our own script averages over energy, so counts and shares are approximate.", "A shell's centre is the mean energy of the middle 80% of its filled states, over all its element's atoms, and its marks are the means around their 10% and 90% points. Its count includes its share of the bonds, so a formally empty shell has one too.", "Energies are from the Fermi level, and states are counted down to −12 eV, or −17 for Ba 5p, Ga 4s, Ga 4p and Si 3p. A shell may have gaps between its marks, so its centre is a mean and needn't be a level. Weight in a distant band can pull a mark far out, and the centre too.", "Densities of states are of both spins, and are converged to about 5%, except beside narrow peaks and in dips. Those at the Fermi level are averaged over about 0.1 eV, so beside a steep edge they take in its tail.", "The rest of the states lies in shells that aren't named, such as most elements' outer s, or in no orbital, as between the atoms. Most metals' empty p shells aren't projected on, so their neighbours' counts and shares take in part of that weight.", "The empty d shell of Ba is projected on for the shares, and not for the counts.", "The d shell of Ba is wide enough to take in part of the neighbours' states, so its weight at the Fermi level can be too high.", "These states are calculated without spin–orbit coupling, which would split Ba 5p."], "values": {"filled_shells": {"Ba 5p": {"electrons_per_atom": 5.9, "centre_eV": -13.82, "lower_mark_eV": -14.0, "upper_mark_eV": -12.4}, "Ag 4d": {"electrons_per_atom": 9.8, "centre_eV": -5.21, "lower_mark_eV": -6.0, "upper_mark_eV": -4.3}, "Ga 4s": {"electrons_per_atom": 1.3, "centre_eV": -6.51, "lower_mark_eV": -10.0, "upper_mark_eV": -1.6}, "Ga 4p": {"electrons_per_atom": 2.3, "centre_eV": -3.7, "lower_mark_eV": -9.9, "upper_mark_eV": -0.6}, "Si 3p": {"electrons_per_atom": 3.0, "centre_eV": -3.49, "lower_mark_eV": -7.8, "upper_mark_eV": -1.1}}, "states_at_the_fermi_level_per_eV_per_atom": 0.39, "mean_states_per_eV_per_atom_in_ranges_from_the_fermi_level": {"−1.5 to 0 eV": 0.32, "−0.3 to 0 eV": 0.32, "0 to 0.3 eV": 0.3, "0 to 1.5 eV": 0.4}, "shares_at_the_fermi_level_percent": {"Ga 4p": 34, "Ba 5d": 22, "Si 3p": 17, "Ga 4s": 12, "Ag 4d": 2, "the rest": 14}, "states_at_the_fermi_level_per_eV_per_atom_of_its_element": {"Ba 5d": 0.42, "Ag 4d": 0.069, "Ga 4s": 0.11, "Ga 4p": 0.33, "Si 3p": 0.22}}, "structure": {"cell": {"a": 4.613, "c": 10.298}, "sites": [["Ba", "2g", 0, 0.5, 0.2512], ["Ag", "1a", 0, 0, 0], ["Ga", "1c", 0.5, 0.5, 0.5], ["Ga", "1d", 0, 0, 0.5], ["Ga", "2g", 0, 0.5, 0.8715], ["Si", "1b", 0.5, 0.5, 0], ["Si", "2g", 0, 0.5, 0.6208]], "relaxed_in": "r²SCAN", "starting_structure": "a calculated one from the Alexandria database"}, "ground_state": {"method": "r²SCAN", "program": "our DFT code", "energy_above_hull_meV_per_atom": 102, "magnetic_order": "none"}, "notes_on_the_results": {"notes": ["Within 1.5 eV of the Fermi level the density of states, per eV and atom and averaged over about 0.1 eV, is highest (0.54) at +0.80 eV. Within 1.5 eV of the Fermi level it is lowest (0.18) at −0.30 eV."]}, "run_times": {"this_property": ["Our DFT code, r²SCAN single point with density of states, 2 runs (10 atoms, 256 k-points, 1,372-point k-mesh for the density of states): 53 to 59 s each on 16 vCPUs (Intel Xeon).", "Of these, the runs added for the analysis of the shells (methods run: r²SCAN) used 14 vCPU-minutes.", "Of these, the runs added for the analysis of the Fermi level (methods run: r²SCAN) used 16 vCPU-minutes.", "A calculation may also rest on runs that weren't added for it."]}}